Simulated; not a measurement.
{"formula": "NaPuCl6", "space_group": "Fm-3m", "property": "relaxed structure and formation energy", "method": {"name": "r²SCAN+U (U = 1 eV on Pu)", "program": "dft", "known_error": "On 18 oxides and halides of Np and Pu in our tests, each left out of the fit of its elements' energies, it missed measured formation enthalpies by 0.04 eV per atom on average, but, partly against estimated enthalpies, it put some halides 0.05 to 0.27 too low."}, "notes": ["A learned potential took the relaxation's first steps, and DFT finished it. No distortion of lower symmetry was looked for, except any that an order of spins or orbitals brings, so the crystal may be unstable against one.", "The values with spin–orbit coupling rest on a further run, with no atom moved and the spins started along c. All the others leave it out.", "The hull is built from a list of measured and predicted phases of these elements, in the same method. Most of those were relaxed by a learned potential and then loosely by DFT, which in a few left the potential's cell as it was.", "The energies of the metals with a U, and of O₂, F₂ and Cl₂, each have a shift that is fitted to measured formation enthalpies.", "The density takes Pu's mass number as 244.", "The formation energy is relative to bcc Na, Pu's fitted energy and Cl₂'s fitted energy.", "Our list of phases has no other structure of this formula, so none was compared.", "The moments on plutonium are the spins alone, without the orbital moment, which opposes the spin and is usually as large or larger. The real moments on plutonium, and their order, may be quite different, or they may vanish.", "Plutonium has no stable isotope, so this crystal is radioactive.", "Its gap is called direct or indirect in the zone of the magnetic cell, which is twice as large as the crystal's primitive cell and folds its bands.", "The formation energy isn't corrected for spin–orbit coupling.", "In our tests on NpO₂ and PuO₂, the gap in r²SCAN+U was 0.9 to 1.4 eV too narrow (against the measured gaps in McCleskey et al., J. Appl. Phys. 113, 013515, 2013).", "r²SCAN+U can choose the wrong magnetic order, or give one to a crystal that really has none."], "caution": "Some of these results are doubtful; see the notes after them.", "values": {"formation_energy_eV_per_atom": -1.69, "energy_above_hull_meV_per_atom": 111, "band_gap_eV": 1.23, "gap_is_direct": false, "least_direct_gap_eV": 1.32, "density_g_per_cm3": 2.64, "volume_Å3_per_atom": 37.72, "magnetic_order": "antiferromagnetic", "kind_of_order_is_decided_in_this_method": true, "net_moment_μB_per_formula_unit": 0.0, "band_gap_with_spin_orbit_eV": 1.22, "dimensions_of_bonding": 3, "is_polar": false, "nearest_neighbours_Å": {"Pu–Cl": 2.51, "Na–Cl": 2.81}, "neighbours": {"Na": "6 Cl at 2.81 Å [NaCl₆ octahedron]", "Pu": "6 Cl at 2.51 Å [PuCl₆ octahedron]", "Cl": "1 Pu at 2.51 Å and 1 Na at 2.81 Å"}, "lowest_mixture_of_other_formulas": [{"formula": "Na2PuCl6", "space_group": "P4_2/mnm", "share_of_atoms": 0.562, "formation_energy_eV_per_atom": -2.075, "structure_is_from": "OQMD"}, {"formula": "PuCl4", "space_group": "I4_1/a", "share_of_atoms": 0.312, "formation_energy_eV_per_atom": -2.027, "structure_is_by_analogy": true}, {"formula": "Cl2", "share_of_atoms": 0.125}], "energy_above_that_mixture_meV_per_atom": 111}, "structure": {"cell": {"a": 10.648}, "sites": [["Na", "4a", 0, 0, 0], ["Pu", "4b", 0.5, 0.5, 0.5], ["Cl", "24e", 0.2638, 0, 0]], "relaxed_in": "r²SCAN+U (U = 1 eV on Pu)", "before_relaxation": {"source": "a calculated one from the Alexandria database", "space_group": "Fm-3m", "cell": {"a": 10.766}, "sites": [["Na", "4a", 0, 0, 0], ["Pu", "4b", 0.5, 0.5, 0.5], ["Cl", "24e", 0.2658, 0, 0]]}}, "notes_on_the_results": {"notes": ["Through its 6 Cl, Na shares corners with 6 Pu. Through its 6 Cl, Pu shares corners with 6 Na.", "The spins lie 7.5 Å or more apart and hardly couple, so they would be paramagnetic at all but the lowest temperatures.", "Occupations of the f shells' natural orbitals, out of 1 for each spin, with U = 1 eV on Pu: Pu, majority 0.99 × 3, 0.38 × 3, 0.00 and minority 0.18 × 3, 0.06 × 3, 0.00. These 5f orbitals are found without spin–orbit coupling, which would mix them, so the real states are combinations of them.", "The electrons with a U may settle in several states, and this is the lowest that a search found in this cell."]}, "run_times": {"relaxation_and_ground_state": ["The learned potential PET-OMat, first guess at the structure, which DFT may not use (8 atoms): 9 s on 4 vCPUs (AMD EPYC).", "r²SCAN+U single point, 9 runs (spin-polarised): from 14 s (8 atoms, 32 k-points, light settings) to 35 s (16 atoms, 16 k-points, light settings) on 4 vCPUs (Intel Xeon), summing to 3.2 min.", "r²SCAN+U search for the lowest filling of the orbitals, 2 runs (spin-polarised, light settings): 16 s (16 atoms, 4 k-points) and 2.8 min (8 atoms, 2×2×2 k-mesh) on 4 vCPUs (Intel Xeon).", "r²SCAN+U relaxation (8 atoms, 3×3×3 k-mesh, spin-polarised, 6 steps): 69 s on 4 vCPUs (Intel Xeon).", "r²SCAN+U relaxation, 3 runs (spin-polarised, 2 steps): from 15 s (8 atoms, 128 k-points) to 47 s (16 atoms, 64 k-points) on 16 vCPUs (Intel Xeon), summing to 79 s.", "r²SCAN+U single point with band energies, 4 runs (16 atoms, spin-polarised): from 12 s (64 k-points, bands at 10 k-points) to 34 s (64 k-points, bands at 24 k-points) on 16 vCPUs, summing to 1.7 min.", "r²SCAN+U+SOC single point with band energies (16 atoms, 18 k-points, bands at 9 k-points): 2.7 min on 16 vCPUs (Intel Xeon).", "Together these used 2.0 vCPU-hours."]}}